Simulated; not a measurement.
{"step": "Si• + NH₃ → Si–NH₂ + H", "site": "a dangling bond on Si, backed by two C and one N", "place": "0.6 Å into the 4H-SiC from interface 1, 4H-SiC(11-20) under nitrided SiO₂", "stack": "nitrided SiO₂ on 4H-SiC(11-20)", "series": ["a molecule that passivates one dangling bond and frees an H atom (at H162, a dangling bond on Si, backed by two C and one N) in a stack of nitrided SiO₂ on 4H-SiC(11-20), by the molecule", "the step X• + NH₃ → X–NH₂ + H (X is the site's own atom), at the dangling bonds in a stack of nitrided SiO₂ on 4H-SiC(11-20)"], "model": "The clean cell has 251 atoms and is 10.7 × 10.1 Å in the plane. It repeats 15 Å of 4H-SiC and 12 Å of amorphous SiO₂, with no vacuum. In the plane the 4H-SiC has r²SCAN's lattice constant (a = 3.078 Å). The film is one small, fully bonded network of about 2.3 g/cm³, which stands in for the glass. Each face has seven Si–O and one C–Si bonds to the film, with six threefold N atoms in place of C. The cell is one of 48 networks that were annealed by switching bonds under a model of springs, with four H atoms on chosen sorts of site. The learned potential PET-MAD relaxed the lowest, and r²SCAN chose among eight for a low energy, a clean gap, a small field in the channel and a usual density. The cell was aged until 47 anneals and pushes with PET-MAD proposed nothing that r²SCAN put 0.01 eV lower. r²SCAN then relaxed its atoms and its period. A real interface has many local structures, and this is only one.", "method": "Plane-wave PAW DFT in our DFT code, with waves that fade out about a cutoff of 510 eV and end at 561, the one k-point (¼, ¼, ¼) and 0.01 eV of Gaussian smearing. A model of springs sketched routes for this step, with its possible partners and the sides from which they meet. PET-MAD and another learned potential followed those, and proposed 6 routes. The meta-GGA r²SCAN took a single point at each one's top, and relaxed the ends of each, with all atoms free in a fixed lattice. It ran a climbing-image nudged elastic band of five inner images on 3 of them, and the one with about the lowest top is given, with a preference for the named bonds and for low ends. The screened hybrid HSE06 then relaxed that route's ends and band again. The values in the double range-separated hybrid HISS and the long-range corrected hybrid LC-ωPBE are single points on HSE06's structures. The values in r²SCAN+rVV10 and the GGA RPBE are single points on r²SCAN's structures. The periodic images of each stage's fitted dipole are removed by this study's own model of layered dielectrics. Every functional's start, top and end were solved with a search for lower electronic states. This is one step at one site of one model, and another mechanism can be lower. The energies have no vibrations, tunnelling or temperature.", "known_errors": "Against 10 measured activation energies of H₂'s reaction with dangling bonds and of the H's loss, with zero-point terms, HSE06 was 0.35 eV off on average (16% of their size). That missed our marks, but beat predicting no change between like cases. The others' mean misses were: HISS 0.36 eV (17%), r²SCAN 0.39 eV (18%). At the Si and Ge of a channel, its barriers counted from H₂ in the gas were on average 0.33 eV too low (21%), and its energies to free an H atom 0.48 eV too high (18%). Some of the measured barriers count from H₂ dissolved in the oxide, which could move that first error by 0.1 eV (6%) either way. Those are all in Si, SiGe, SiC or SiO₂, and no other material's, passivant's or step's energy was checked. In 162 cases drawn at random, a wider search from another seed found a top over 0.1 eV lower in r²SCAN for 11, by up to 1.05 eV (65% of its barrier). In 124 cases, VASP's r²SCAN barrier on the same structures differed by 0.01 eV on average (0.9%). A site alone was relaxed once from the clean stack's structure, with no search for lower forms. ", "notes": ["In HSE06 and r²SCAN the step between the relaxed ends differs from its name, as Si157–N252 is bonded at both ends."], "conventions": "The reaction energy is the end's less the start's. Each is this route's own local minimum, with the reactants or the products side by side, and their lowest form can lie well under it. Atoms keep their numbers in the clean stack, but for added ones and the site's own H, which follow those, and z runs across the layers. Each near atom is given in one periodic image, so a bond may cross the cell's edge. An IAO charge is an atom's charge in our DFT code's intrinsic atomic orbitals.", "bonds_in_HSE06": {"broken": ["N252–H255"]}, "barrier_eV": {"HSE06": 1.37, "HISS": 1.4, "LC-ωPBE": 1.37, "r²SCAN": 1.24, "r²SCAN+rVV10": 1.21, "RPBE": 1.34}, "reverse_barrier_eV": {"HSE06": 0.25, "HISS": 0.47, "LC-ωPBE": 0.54, "r²SCAN": 0.24, "r²SCAN+rVV10": 0.24, "RPBE": 0.01}, "reaction_energy_eV": {"HSE06": 1.12, "HISS": 0.93, "LC-ωPBE": 0.84, "r²SCAN": 0.99, "r²SCAN+rVV10": 0.98, "RPBE": 1.33}, "eV over the neutral dangling bond alone and NH₃ in the gas": {"start": {"HSE06": -0.44, "HISS": -0.43, "LC-ωPBE": -0.34, "r²SCAN": -0.63, "r²SCAN+rVV10": -0.9, "RPBE": 0.06}, "top": {"HSE06": 0.93, "HISS": 0.97, "LC-ωPBE": 1.04, "r²SCAN": 0.61, "r²SCAN+rVV10": 0.31, "RPBE": 1.4}, "end": {"HSE06": 0.68, "HISS": 0.5, "LC-ωPBE": 0.5, "r²SCAN": 0.36, "r²SCAN+rVV10": 0.08, "RPBE": 1.39}}, "agreement_of_the_functionals": {"spread_of_the_barrier": "0.19 eV, or 14% of HSE06's barrier", "all_give_the_reaction_energy_one_sign": true}, "paths": {"HSE06": {"distance_along_it_angstrom": [0.0, 1.15, 2.01, 2.5, 3.39, 4.24, 5.11], "uncorrected_energy_eV": [0.0, 0.07, 1.35, 1.16, 1.18, 1.14, 1.09], "lengths_angstrom": {"Si157–N252": [1.92, 1.93, 1.77, 1.71, 1.69, 1.69, 1.69], "N252–H255": [1.02, 1.02, 1.34, 1.87, 2.09, 2.3, 2.55]}}, "r²SCAN": {"distance_along_it_angstrom": [0.0, 1.17, 2.08, 2.66, 3.53, 4.44, 5.16], "uncorrected_energy_eV": [0.0, 0.07, 1.21, 1.02, 1.05, 1.01, 0.97], "lengths_angstrom": {"Si157–N252": [1.92, 1.94, 1.77, 1.71, 1.7, 1.69, 1.69], "N252–H255": [1.02, 1.02, 1.36, 1.9, 2.06, 2.28, 2.53]}}}, "hydrogen's_vibrations_in_r²SCAN": {"moving_atoms_with_all_others_held": ["H255"], "harmonic_modes_per_cm": {"start": [1050, 1187, 3332], "top": ["1354i", 703, 873], "end": [303, 434, 592]}, "zero_point_energy_to_add_eV": {"barrier": {"H": -0.248, "D": -0.175}, "reverse_barrier": {"H": 0.015, "D": 0.011}, "reaction_energy": {"H": -0.263, "D": -0.186}}}, "rates": {"about": "Estimates as (kT/h) exp(−barrier/kT), with any zero-point term above, and with no entropy or tunnelling. They are for atoms that already lie as at that end, so the supply of a reactant isn't in them. A barrier under 0.15 eV has none, nor has a path with no top between its ends, or an end that is held or that lies over a dip. The isotope ratio is from the harmonic partition functions of the modes above. An error of 0.1 eV is a factor of 18 at 125 °C, and of 6 at 400 °C.", "forward at 125 °C": {"log10_per_second": {"HSE06": -1.3, "HISS": -1.7, "LC-ωPBE": -1.3, "r²SCAN": 0.4, "r²SCAN+rVV10": 0.7, "RPBE": -0.9}, "spread_in_decades": 2.4, "rate_over_that_with_D_for_every_moving_H": 7.6}, "forward at 400 °C": {"log10_per_second": {"HSE06": 4.7, "HISS": 4.5, "LC-ωPBE": 4.7, "r²SCAN": 5.7, "r²SCAN+rVV10": 5.9, "RPBE": 5.0}, "spread_in_decades": 1.4, "rate_over_that_with_D_for_every_moving_H": 3.2}, "reverse at 125 °C": {"log10_per_second": {"HSE06": 9.6, "HISS": 6.8, "LC-ωPBE": 5.9, "r²SCAN": 9.7, "r²SCAN+rVV10": 9.7}, "spread_in_decades": 3.8, "rate_over_that_with_D_for_every_moving_H": 1.2}, "reverse at 400 °C": {"log10_per_second": {"HSE06": 11.2, "HISS": 9.5, "LC-ωPBE": 9.0, "r²SCAN": 11.2, "r²SCAN+rVV10": 11.2}, "spread_in_decades": 2.2, "rate_over_that_with_D_for_every_moving_H": 1.3}}, "electrons_in_HSE06": {"gap of 4H-SiC, eV": 3.13, "start": {"iao_charges": {"N252": -0.71, "H253": 0.33, "H254": 0.34, "H255": 0.34, "Si157": 1.11}, "hirshfeld_spins": {"Si157": 0.18, "Si129": 0.09, "Si125": 0.08, "Si139": 0.08}, "localised orbitals over the valence edge of 4H-SiC": [{"eV": 2.78, "spin": "up", "filling": 1.0, "largest_shares": {"Si157": 0.18, "Si129": 0.08, "Si125": 0.07, "Si139": 0.07}}]}, "top": {"iao_charges": {"N252": -0.77, "H253": 0.33, "H254": 0.34, "H255": -0.01, "Si157": 1.25}, "hirshfeld_spins": {"H255": 0.29, "N252": 0.15, "Si157": 0.08, "Si186": 0.07}, "localised orbitals over the valence edge of 4H-SiC": [{"eV": 3.36, "spin": "up", "filling": 1.0, "largest_shares": {"H255": 0.38, "N252": 0.14, "Si157": 0.06}}]}, "end": {"iao_charges": {"N252": -0.92, "H253": 0.3, "H254": 0.31, "H255": 0.0, "Si157": 1.3}, "hirshfeld_spins": {"H255": 0.7}, "localised orbitals over the valence edge of 4H-SiC": [{"eV": -0.6, "spin": "up", "filling": 1.0, "largest_shares": {"N252": 0.15, "H255": 0.1, "C144": 0.04}}]}}, "ends_in_HSE06": {"start": [{"atom": "N252", "bonds_angstrom": {"H254": 1.017, "H255": 1.019, "H253": 1.022, "Si157": 1.919}, "bond_angles_degrees": [107.5, 107.6, 108.0, 109.1, 111.1, 113.3]}, {"atom": "H253", "bonds_angstrom": {"N252": 1.022}}, {"atom": "H254", "bonds_angstrom": {"N252": 1.017}}, {"atom": "H255", "bonds_angstrom": {"N252": 1.019}}, {"atom": "Si157", "bonds_angstrom": {"N148": 1.749, "C144": 1.86, "C158": 1.879, "N252": 1.919}, "bond_angles_degrees": [95.0, 99.6, 104.1, 109.6, 116.9, 125.4]}], "end": [{"atom": "N252", "bonds_angstrom": {"H254": 1.004, "H253": 1.005, "Si157": 1.685}, "bond_angles_degrees": [111.6, 119.8, 121.0]}, {"atom": "H253", "bonds_angstrom": {"N252": 1.005}}, {"atom": "H254", "bonds_angstrom": {"N252": 1.004}}, {"atom": "H255", "bonds_angstrom": {}}, {"atom": "Si157", "bonds_angstrom": {"N252": 1.685, "N148": 1.765, "C158": 1.897, "C144": 1.905}, "bond_angles_degrees": [101.3, 106.7, 106.7, 109.9, 115.8, 116.7]}]}, "near_atoms_in_HSE06_angstrom": {"start": {"H255": [0.15, 1.03, -0.05], "N252": [-0.55, 0.91, -0.79], "H253": [-0.75, -0.09, -0.87], "H254": [-1.4, 1.37, -0.49], "O231": [1.96, 0.12, 1.36], "O230": [2.05, -1.53, -0.66], "Si157": [0.11, 1.54, -2.48], "O224": [-1.33, -2.05, 0.87], "Si147": [1.59, -1.11, -2.21], "O228": [-2.73, 0.05, 1.07], "N148": [1.6, 0.63, -2.41], "N160": [-0.02, -1.82, -2.41], "Si188": [-2.73, -1.42, 0.44], "O198": [-2.71, -1.25, -1.14], "O199": [-0.81, -0.79, 3.19], "O244": [1.23, 2.21, 2.65], "O194": [0.51, 3.75, 0.64], "C144": [-1.04, 0.78, -3.73], "O220": [-2.66, 2.63, 1.44], "Si183": [-3.28, 1.24, 1.99], "Si143": [-0.96, -1.11, -3.76], "C158": [-0.05, 3.39, -2.19], "Si185": [0.82, 3.72, 2.22], "O243": [-2.58, 3.6, -0.95], "O217": [-2.77, 1.03, 3.48], "Si175": [-1.87, -0.1, 4.22], "Si129": [2.48, 1.42, -3.77], "Si125": [-0.08, 1.44, -5.26], "Si139": [0.82, 3.92, -3.81]}, "top, those over 0.1 Å from the start": {"H255": [0.0, 0.0, 0.0], "N252": [-0.65, 0.92, -0.72], "H253": [-1.56, 0.48, -0.81], "H254": [-0.75, 1.68, -0.04], "O231": [2.14, 0.12, 1.4], "O230": [2.14, -1.5, -0.71], "Si157": [-0.03, 1.48, -2.28], "O224": [-1.43, -2.19, 0.9]}, "end, those over 0.1 Å from the start": {"H255": [-0.55, 1.21, 1.82], "H253": [-0.72, -0.01, -0.53], "H254": [-1.19, 1.54, -0.18], "O231": [2.04, 0.12, 1.42], "Si157": [-0.01, 1.45, -2.23], "O244": [1.32, 2.26, 2.71]}}, "other_routes_in_r²SCAN": ["Its top lies 0.00 eV over the given one's, and in it Si157–N252 doesn't change as named.", "Its top lies 0.14 eV over the given one's, and in it Si157–N252 doesn't change as named."], "run_times": ["r²SCAN relaxation in our DFT code (251 atoms): 35 s on 16 vCPUs (AMD EPYC).", "r²SCAN single point with a search for lower states in our DFT code, 3 runs (250 to 254 atoms): 76 to 187 s each on 16 vCPUs (AMD EPYC, Intel Xeon).", "sketches of the reaction's routes from a model of springs: 4 s on 2 vCPUs (AMD EPYC).", "searches for saddles and their ends with a learned potential, and not DFT (254 atoms): 102 s on one shared H100.", "r²SCAN single point in our DFT code, 6 runs (254 atoms): 71 to 183 s each on 16 vCPUs (Intel Xeon, Intel Xeon 6975P-C).", "r²SCAN relaxation of a reaction's end in our DFT code, 10 runs (250 to 254 atoms): 98 to 300 s each on 16 vCPUs (AMD EPYC, AMD EPYC 9755, AMD EPYC 9R45, Intel Xeon, Intel Xeon 6975P-C).", "search of the reaction's routes with the learned potential PET-MAD (254 atoms): 1,039 s on 16 vCPUs (Intel Xeon).", "r²SCAN relaxation of a reaction's end in our DFT code, 3 runs (254 atoms): 16 to 17 s each on one H100.", "r²SCAN elastic band in our DFT code, 3 runs (254 atoms): 74 to 91 s each on one H100.", "r²SCAN single point with a search for lower states in our DFT code, 2 runs (254 atoms): 12 to 19 s each on one H100.", "HSE06 relaxation in our DFT code (251 atoms): 246 s on 16 vCPUs (AMD EPYC).", "HSE06 single point with a search for lower states in our DFT code, 2 runs (250 to 251 atoms): 25 to 27 s each on one H200.", "HSE06 relaxation of a reaction's end in our DFT code, 2 runs (254 atoms): 17 to 21 s each on one H100.", "HSE06 elastic band in our DFT code (254 atoms): 218 s on one H100.", "HSE06 single point with a search for lower states in our DFT code, 3 runs (254 atoms): 35 to 38 s each on one H100.", "HSE06 relaxation of a reaction's end in our DFT code (250 atoms): 17 s on one H200.", "HISS single point with a search for lower states in our DFT code, 3 runs (254 atoms): 41 to 52 s each on one H100.", "HISS single point with a search for lower states in our DFT code, 2 runs (250 to 251 atoms): 45 s each on one H200.", "RPBE single point with a search for lower states in our DFT code, 3 runs (254 atoms): 11 to 22 s each on one H100.", "RPBE single point with a search for lower states in our DFT code, 2 runs (250 to 251 atoms): 72 to 109 s each on 16 vCPUs (AMD EPYC).", "r²SCAN+rVV10 single point with a search for lower states in our DFT code, 3 runs (254 atoms): 12 to 19 s each on one H100.", "r²SCAN+rVV10 single point with a search for lower states in our DFT code, 2 runs (250 to 251 atoms): 129 to 166 s each on 16 vCPUs (AMD EPYC).", "LC-ωPBE single point with a search for lower states in our DFT code, 3 runs (254 atoms): 60 to 80 s each on one H100.", "LC-ωPBE single point with a search for lower states in our DFT code, 2 runs (250 to 251 atoms): 67 to 84 s each on one H200.", "r²SCAN displacements of hydrogen in our DFT code, 3 runs (254 atoms): 181 to 699 s each on 16 vCPUs (AMD EPYC, AMD EPYC 9755, Intel Xeon)."]}